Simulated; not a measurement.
{"formula": "HfPoSe4", "space_group": "P2/m", "property": "relaxed structure and formation energy", "method": {"name": "r²SCAN+rVV10", "program": "our DFT code", "known_error": "On layered crystals in our tests, it missed measured formation enthalpies by 0.08 eV per atom and volumes by 1.9% on average."}, "notes": ["A learned potential took the relaxation's first steps, and DFT finished it. No distortion of lower symmetry was looked for, except any that an order of spins or orbitals brings, so the crystal may be unstable against one.", "The values with spin–orbit coupling rest on a further run, with no atom moved. All the others leave it out. In our tests on six compounds, our DFT code and VASP differed by 0.01 eV per atom on average in the coupling's effect on the formation energy.", "The hull is built from a list of measured and predicted phases of these elements, in the same method. Most of those were relaxed by a learned potential and then loosely by DFT, which in a few left the potential's cell as it was.", "In our tests the cohesive energies of 22 transition metals missed by 0.4 eV per atom on average, and a compound carries its elements' errors in proportion.", "Without spin–orbit coupling, which lowers free atoms of Tl, Pb, Bi and Po, the cohesive energy is too high.", "The density takes Po's mass number as 209.", "A label such as Se1 counts that element's sites, in the structure's order.", "Our list of phases has no other structure of this formula, so none was compared.", "Nearly all the compounds of Po from which the hull is built are copies of like elements' compounds, so a missing competing phase is likelier than usual.", "Polonium has no stable isotope, so this crystal is radioactive.", "Without spin–orbit coupling, the gap in r²SCAN+rVV10 of a compound of Pb, Bi or Po can be far wider than the real one, as it is in PbTe and Bi₂Te₃.", "With spin–orbit coupling a gap in r²SCAN+rVV10 is usually too narrow, so it needn't be nearer the real one than the gap without."], "structure": {"cell": {"a": 6.201, "b": 3.884, "c": 6.878, "beta": 90.76}, "sites": [["Hf", "1a", 0, 0, 0], ["Po", "1f", 0, 0.5, 0.5], ["Se", "2m", 0.2621, 0, 0.3141], ["Se", "2n", 0.2506, 0.5, 0.8501]], "relaxed_in": "r²SCAN+rVV10", "before_relaxation": {"source": "a guess, made by putting other elements into another crystal's structure, with its cell estimated from like compounds, by learned potentials and a fit to DFT's volumes", "space_group": "P2/m", "cell": {"a": 6.673, "b": 3.935, "c": 6.893, "beta": 90.34}, "sites": [["Hf", "1a", 0, 0, 0], ["Po", "1f", 0, 0.5, 0.5], ["Se", "2m", 0.2433, 0, 0.3146], ["Se", "2n", 0.2318, 0.5, 0.8496]]}}, "values": {"formation_energy_eV_per_atom": -0.812, "energy_above_hull_meV_per_atom": 0, "cohesive_energy_eV_per_atom": 4.13, "band_gap_eV": 1.39, "gap_is_direct": true, "least_direct_gap_eV": 1.39, "density_g_per_cm3": 7.05, "volume_Å3_per_atom": 27.61, "magnetic_order": "none", "formation_energy_with_spin_orbit_eV_per_atom": -0.75, "band_gap_with_spin_orbit_eV": 0.74, "least_direct_gap_with_spin_orbit_eV": 0.74, "dimensions_of_bonding": 2, "is_polar": false, "nearest_neighbours_Å": {"Hf–Se": 2.69, "Po–Se": 2.85}, "neighbours": {"Hf": "6 Se (2 at 2.69 and 4 at 2.70 Å) [HfSe₆ octahedron]", "Po": "6 Se at 2.85 Å [PoSe₆ octahedron, angles 86 to 94°]", "Se1": "1 Hf at 2.69 Å and 2 Po at 2.85 Å", "Se2": "2 Hf at 2.70 Å and 1 Po at 2.85 Å"}, "shortest_distances_of_other_pairs_Å": {"Hf–Hf": 3.88, "Po–Po": 3.88, "Hf–Po": 3.95}, "lowest_mixture_of_other_formulas": [{"formula": "Po2Se3", "space_group": "Pnma", "share_of_atoms": 0.417, "formation_energy_eV_per_atom": -0.067, "structure_is_by_analogy": true}, {"formula": "HfSe3", "space_group": "P2_1/m", "share_of_atoms": 0.333, "formation_energy_eV_per_atom": -1.173, "structure_is_from": "the Materials Project"}, {"formula": "HfSe2", "space_group": "P-3m1", "share_of_atoms": 0.25, "formation_energy_eV_per_atom": -1.545, "structure_is_from": "the Materials Project"}], "energy_above_that_mixture_meV_per_atom": -7}, "notes_on_the_results": {"notes": ["Through its 6 Se, Hf shares edges with 2 Hf and 4 Po. Through its 6 Se, Po shares edges with 4 Hf and 2 Po.", "The strongest bonds, judged by their lengths, form layers, and the shortest contact between those is Se–Se at 3.69 Å.", "The formation energy is relative to hcp Hf, simple cubic Po and trigonal Se.", "The relaxed crystal is itself among the listed phases, one built by analogy with a form of HfTeSe₄.", "No moments survive from a start with parallel spins.", "The band gap is direct, at the zone-boundary point k = (0, 0, 0.5). The conduction bands are as low at a point near k = (0.23, 0, 0.04), to within 0.01 eV. Here k is in the reciprocal axes of the conventional cell."]}, "run_times": {"relaxation_and_ground_state": ["The learned potential PET-MAD, first guess at the structure, which DFT may not use (6 atoms): 15 s on 4 vCPUs (AMD EPYC).", "Our DFT code, r²SCAN+rVV10 single point, 2 runs (6 atoms, 48 k-points): 19 s and 51 s (spin-polarised) on 4 vCPUs (Intel Xeon).", "Our DFT code, r²SCAN+rVV10 relaxation, 2 runs (6 atoms): 2.0 min (60 k-points, 8 steps) and 3.1 min (48 k-points, 17 steps) on 4 vCPUs (Intel Xeon).", "Our DFT code, r²SCAN+rVV10 relaxation (6 atoms, 216 k-points, 5 steps): 48 s on 16 vCPUs (Intel Xeon).", "Our DFT code, r²SCAN+rVV10 single point with band energies, 2 runs (6 atoms, 60 k-points): 33 s (bands at 30 k-points) and 37 s (bands at 119 k-points) on 4 vCPUs (Intel Xeon).", "Our DFT code, r²SCAN+rVV10+SOC single point with band energies, 2 runs (6 atoms, 48 k-points): 36 s (bands at 11 k-points) and 3.1 min (with a search for the band edges over many further k-points) on 16 vCPUs (Intel Xeon).", "Together these used 1.7 vCPU-hours."]}}